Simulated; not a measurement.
{"formula": "C3H6AgClN4", "space_group": "Pnma", "property": "Bader charges", "method": {"name": "r²SCAN+rVV10, with Bader's analysis of the density", "program": "our DFT code", "known_error": "In our tests on over 100 crystals, our DFT code's and VASP's mean charges of an element differed by 0.01 e in the median, and by about 0.3 e at most, in perchlorates, where our DFT code's match a calculation with all the electrons."}, "notes": ["Sites are numbered by element in the order of the structure's list, and are given only where an element's atoms differ by 0.05 e or more.", "A Bader charge is not an oxidation state: in a salt it's usually smaller, and in an alloy it also counts how the atoms share the space.", "Our own script averages the atoms' charges, and gives any maximum of the density on a bond between two like atoms of a non-metal or metalloid to those atoms.", "The remaining notes are on the crystal's structure and ground state.", "r²SCAN+rVV10 puts Cu's and Ag's filled d levels too high, so such a compound's gap is typically 0.6 to 1.1 eV too narrow, and can close."], "values": {"mean_charges_e": {"Ag": 0.46, "C": 0.48, "N": -0.46, "H": 0.1, "Cl": -0.66}, "charges_of_unlike_sites_e": {"C1": 0.87, "C2": 0.29, "C3": 0.28, "N1": -0.33, "N2": -0.66, "N3": -0.82, "N4": -0.04}, "mean_basin_volumes_Å3": {"Ag": 23.6, "C": 9.1, "N": 10.9, "H": 5.9, "Cl": 30.8}}, "structure": {"cell": {"a": 6.886, "b": 6.206, "c": 15.028}, "sites": [["Ag", "4c", 0.0083, 0.25, 0.1577], ["C", "4c", 0.0241, 0.25, 0.0195], ["C", "4c", 0.1691, 0.25, 0.5289], ["C", "4c", 0.2639, 0.25, 0.8119], ["N", "4c", 0.1317, 0.25, 0.8869], ["N", "4c", 0.1887, 0.25, 0.9716], ["N", "4c", 0.378, 0.25, 0.5422], ["N", "4c", 0.4453, 0.25, 0.6246], ["H", "4c", 0.1415, 0.25, 0.4576], ["H", "4c", 0.1772, 0.25, 0.7517], ["H", "8d", 0.1087, 0.1054, 0.5593], ["H", "8d", 0.1471, 0.6045, 0.3149], ["Cl", "4c", 0.4265, 0.25, 0.1886]], "relaxed_in": "r²SCAN+rVV10", "starting_structure": "a measured one from the Crystallography Open Database"}, "ground_state": {"method": "r²SCAN+rVV10", "program": "our DFT code", "energy_above_hull_meV_per_atom": 354, "magnetic_order": "none"}, "run_times": {"this_property": ["Our DFT code, r²SCAN+rVV10 single point with Bader charges (60 atoms, 60 k-points): 33 s on 16 vCPUs (AMD EPYC)."]}}